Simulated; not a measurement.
{"formula": "YMgAgGa", "space_group": "F-43m", "property": "orbital make-up of the electronic states", "method": {"name": "r²SCAN, with Löwdin's projections of the states", "program": "our DFT code", "known_error": "In our tests on 61 crystals, our DFT code and VASP agreed within 0.05 eV on a centre and 1 point on a share nine times in ten, but another choice of orbitals often changes a share by 10 to 60% of itself, and typically moves a centre by 0.1 eV, or by 0.3 for an early metal's d and 0.7 for a metal's p."}, "notes": ["Our DFT code projects the states on free atoms' orbitals, made orthogonal by Löwdin's method, and our own script averages over energy, so counts and shares are approximate.", "A shell's centre is the mean energy of the middle 80% of its filled states, over all its element's atoms, and its marks are the means around their 10% and 90% points. Its count includes its share of the bonds, so a formally empty shell has one too.", "Energies are from the Fermi level, and states are counted down to −12 eV, or −17 for Y 4d, Ga 4s and Ga 4p. A shell may have gaps between its marks, so its centre is a mean and needn't be a level. Weight in a distant band can pull a mark far out, and the centre too.", "Densities of states are of both spins, and are converged to about 5%, except beside narrow peaks and in dips. Those at the Fermi level are averaged over about 0.1 eV, so beside a steep edge they take in its tail.", "The rest of the states lies in shells that aren't named, such as most elements' outer s, or in no orbital, as between the atoms. Most metals' empty p shells aren't projected on, so their neighbours' counts and shares take in part of that weight.", "The d shell of Y is wide enough to take in part of the neighbours' states, so its weight in the filled states and at the Fermi level can be too high."], "structure": {"cell": {"a": 6.904}, "sites": [["Y", "4a", 0, 0, 0], ["Mg", "4b", 0.5, 0.5, 0.5], ["Ag", "4c", 0.25, 0.25, 0.25], ["Ga", "4d", 0.75, 0.75, 0.75]], "relaxed_in": "r²SCAN", "starting_structure": "a calculated one from the Alexandria database"}, "values": {"filled_shells": {"Y 4d": {"electrons_per_atom": 2.5, "centre_eV": -2.38, "lower_mark_eV": -6.1, "upper_mark_eV": -0.6}, "Ag 4d": {"electrons_per_atom": 9.8, "centre_eV": -5.41, "lower_mark_eV": -5.7, "upper_mark_eV": -4.8}, "Ga 4s": {"electrons_per_atom": 1.4, "centre_eV": -6.49, "lower_mark_eV": -7.8, "upper_mark_eV": -3.3}, "Ga 4p": {"electrons_per_atom": 2.9, "centre_eV": -2.29, "lower_mark_eV": -5.0, "upper_mark_eV": -0.7}}, "states_at_the_fermi_level_per_eV_per_atom": 0.32, "mean_states_per_eV_per_atom_in_ranges_from_the_fermi_level": {"−1.5 to 0 eV": 0.44, "−0.3 to 0 eV": 0.27, "0 to 0.3 eV": 0.44, "0 to 1.5 eV": 0.36}, "shares_at_the_fermi_level_percent": {"Y 4d": 46, "Ga 4p": 27, "Ag 4d": 3, "Ga 4s": 1, "the rest": 23}, "states_at_the_fermi_level_per_eV_per_atom_of_its_element": {"Y 4d": 0.58, "Ag 4d": 0.037, "Ga 4s": 0.014, "Ga 4p": 0.34}}, "ground_state": {"method": "r²SCAN", "program": "our DFT code", "energy_above_hull_meV_per_atom": 50, "magnetic_order": "none"}, "notes_on_the_results": {"notes": ["Within 1.5 eV of the Fermi level the density of states, per eV and atom and averaged over about 0.1 eV, is highest (0.76) at the lower end of that range. Within 1.5 eV of the Fermi level it is lowest (0.19) at +0.55 eV."]}, "run_times": {"this_property": ["Our DFT code, r²SCAN single point with density of states (4 atoms, 9×9×9 k-mesh, 17×17×17 k-mesh for the density of states): 14 s on 4 vCPUs (AMD EPYC)."]}}